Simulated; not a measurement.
{"subject": "A step of wet etching: the B–O bond of [B(OH)F₂–OSiH₃]⁻, attacked in water by water, with 3 further water molecules", "context": "The cluster is a free molecule that stands for one site of borosilicate glass, with no lattice to hold it. The etchant is met in rinses and every aqueous bath. Clusters and etchants are crossed systematically, so this needn't be a workable etch, and one step's rate isn't a film's etch rate.", "cluster_smiles": "O[B-:1](F)(F)[O:2][SiH3]", "etchant_smiles": "[OH2:3]", "numbered_atoms": "1 is the centre, 2 leaves it, and 3 or an atom like it attacks. Protons on N, O, S and halogens are free to move, so the names are of the starting forms.", "total_charge": -1, "method": {"search": "A learned potential (OrbMol-v2), with a correction for the solvent that we fitted to DFT, searched at random for the complexes, intermediates and saddles, with protons passing directly or by way of the other molecules. It kept only paths on which the named etchant breaks the named bond, though a water may bind the centre too, and which leave the cluster's other bonds whole. So an attack by another of the molecules, on another bond or on a capping group may be faster. Most of that search ran on a quicker network that we taught to copy the potential, which then refined the lowest. All structures are closed shells, so no path by way of radicals, or of the solid's own electrons and holes, was searched.", "structures_and_vibrations": "B3LYP-D4 in PySCF, in a C-PCM continuum of water with SMD's radii (but at least 2 Å for metals), then converged the lowest candidates, followed each saddle downhill to both its ends by relaxations in short steps, and gave the vibrations, by differences of its forces. Its basis is def2-SVP on H to F, and def2-TZVP on heavier atoms without the main groups' f functions, with diffuse functions on N, chalcogens and halogens. Every structure, vibration and energy here is from DFT or beyond. ", "energies": "Final energies are single points by PySCF, in the def2-TZVPD basis with density fitting, in SMD's continuum of water at 25 °C, with SMD18's radii for Br and I and at least 2 Å for each metal. Elements past Kr have def2's scalar-relativistic core potentials, and there is no other relativity, no spin–orbit coupling and no counterpoise correction. The second continuum is C-PCM, with 1.2 times the van der Waals radii (1.32 Å for H, and at least 2.4 Å for metals) and no surface tensions. The values in a vacuum are on the same structures. There most ions with two or more negative charges don't bind their last electrons, which only the basis holds in. CCSD(T) is a composite estimate of its basis limit in a vacuum, with ωB97M-V's solvation energy added: Hartree–Fock in quadruple zeta, MP2's correlation extrapolated from triple and quadruple zeta (both by PySCF), and Psi4's DLPNO-CCSD(T) less its local MP2 in triple zeta, with its normal cut-offs, but for a tight one on pairs and looser ones on triples. The bases are jun-cc-pV(n+d)Z for H, B to F and Al to Cl, cc-pwCVnZ for the d block, and aug-cc-pwCVnZ less its highest diffuse shell for the heavier p block, with core potentials from Cu on. The d block's outer cores and the heavier p block's d shells are correlated, and other cores are frozen. On 14 small reactions of ours, the local approximation was 0.014 eV (0.6% of their mean size) from canonical CCSD(T) on average, and at most 0.04 eV (3%), and bound every complex a little too weakly.", "charges_and_bond_orders": "Charges, Wiberg's bond orders (both in intrinsic atomic orbitals) and frontier levels are ωB97M-V's in SMD. Atoms are numbered by their lines in that point's own structure, and angles are in degrees.", "free_energies": "A free energy adds to each method's energy the zero-point and thermal terms of a rigid rotor and harmonic oscillator, with Grimme's free-rotor entropy for soft modes, at 1 mol/L. Each state is the lowest arrangement that was found for it, with no symmetry number or entropy of conformers, so values are for one bond. Changes of conformer and of hydrogen bonds, the moves of protons away from an intermediate's centre or within the reactants' and products' complexes, and a metal's uptake of water are all taken to be fast.", "barriers_and_rates": "The barrier is the largest rise in free energy along the path, from the separate reactants, their complex, or any intermediate that is reached before that rise's top. B3LYP-D4, with estimated thermal terms, judges which minima off the path are so reached. But where such a minimum seemed deep enough to raise the barrier, and its way in lay within about 30 kJ/mol of that top, ωB97M-V at 25 °C settles it for all methods. Every method's barrier is along the path that is lowest by ωB97M-V, which needn't be its own lowest. Rates are Eyring's, with no tunnelling or recrossing. The continuum is that of pure water at 25 °C at every temperature, which is a rough stand-in for a hot or concentrated bath, and its own entropy is counted in the energy. Bringing molecules together costs a gas's entropy here, so a barrier from the separate reactants probably grows too fast with temperature, by roughly 15 kJ/mol in 100 K, and these rates give no reliable activation energy."}, "known_errors": "These calculations missed their check against measurements, in every method. On 31 measured rates of molecules in water, ωB97M-V's barriers are 13 kJ/mol (17%) off on average, which is over a hundredfold in rate. It orders 49 of 53 clearly different pairs of molecules' rates rightly, but its differences are about as far off as the measured ones are large. Against 19 etch rates of Si, Ge and their compounds, each taken as one site's barrier, it's 27 kJ/mol (30%) off, and orders only 16 of 21 clear pairs rightly, so it doesn't predict selectivities. Its 22 activation energies are 30 kJ/mol (51%) too low on average. No molecule tested an oxidation, fluoride's attack on Si, or any bond of Si or Ge but Si–O, and nothing tested HfO₂, ZrO₂, a low-k film or any III–V compound but AlN. For four reactions of fluoroborates, ωB97M-V's barriers are 16 kJ/mol (17%) off on average. In our own tests, three new searches in place of the one, with an earlier and less thorough way of following them up, moved 102 barriers by 4 kJ/mol (6%) on average, 13 of them by over 10, and by at most 26. Converging and vibrating the structures again in a triple-zeta basis on every atom moved 21 smaller cases' barriers by 1.2 kJ/mol (1.4%) on average, and by at most 4. The forces leave out the grid's response. Adding it, on a finer grid, moved 34 structures' free energies by 0.3 kJ/mol on average (0.4% of a typical barrier), and by at most 3.", "separate_reactants": {"about": "The zero of every level is the cluster alone at 1 mol/L, and the etchant together with its waters at 13.8 mol/L, which is pure water's 55.3 shared among such clusters, each in the continuum.", "cluster": {"centre": "B2", "centre's_charge": 1.0, "centre's_neighbours": [{"atoms": "B2–O5", "group": "O(Si), which leaves", "length_ang": 1.451, "bond_order": 0.78, "charge": -0.93, "hydrogen_bonds_accepted": 0}, {"atoms": "B2–O1", "group": "OH", "length_ang": 1.447, "bond_order": 0.81, "charge": -0.83, "hydrogen_bonds_accepted": 0, "angle_from_the_leaving_atom": 111}, {"atoms": "B2–F3", "group": "F", "length_ang": 1.44, "bond_order": 0.68, "charge": -0.55, "hydrogen_bonds_accepted": 0, "angle_from_the_leaving_atom": 109}, {"atoms": "B2–F4", "group": "F", "length_ang": 1.446, "bond_order": 0.67, "charge": -0.55, "hydrogen_bonds_accepted": 0, "angle_from_the_leaving_atom": 110}], "highest_filled_eV": -10.496, "lowest_empty_eV": 0.838}, "etchant_with_its_waters": {"molecules": "4 H₂O", "highest_filled_eV": -11.552}}, "mechanism": "dissociative: the bond breaks before the new group binds", "lowest_path_found": [{"point": "the reactants' complex", "molecules": "BSiH₄O₂F₂⁻ + 4 H₂O", "free_energy_at_25_C_kJ_per_mol": {"ωB97M-V": 14.7, "PBE0-D3(BJ)": 11.8, "r²SCAN-D4": 8.8, "LC-ωPBE-D3(BJ)": 16.6, "CCSD(T)": 17.3, "ωB97M-V in C-PCM": 11.6}, "energy_without_thermal_terms_by_ωB97M-V_kJ_per_mol": -36.6, "centre": "B2", "centre's_charge": 0.99, "centre's_neighbours": [{"atoms": "B2–O5", "group": "O(Si), which leaves", "length_ang": 1.47, "bond_order": 0.74, "charge": -0.91, "hydrogen_bonds_accepted": 1}, {"atoms": "B2–O1", "group": "OH", "length_ang": 1.442, "bond_order": 0.81, "charge": -0.8, "hydrogen_bonds_accepted": 1, "angle_from_the_leaving_atom": 113}, {"atoms": "B2–F3", "group": "F", "length_ang": 1.446, "bond_order": 0.68, "charge": -0.53, "hydrogen_bonds_accepted": 0, "angle_from_the_leaving_atom": 108}, {"atoms": "B2–F4", "group": "F", "length_ang": 1.427, "bond_order": 0.7, "charge": -0.53, "hydrogen_bonds_accepted": 0, "angle_from_the_leaving_atom": 109}]}, {"point": "held point 1", "what": "No lower saddle was found for this part, in which B2–O5 breaks. In its place this is the structure relaxed with B2–O5 held apart, from which DFT falls to the bonded side when it's let go.", "force_left_on_that_bond_eV_per_ang": 0.05, "free_energy_at_25_C_kJ_per_mol": {"ωB97M-V": 108.3, "PBE0-D3(BJ)": 97.8, "r²SCAN-D4": 90.6, "LC-ωPBE-D3(BJ)": 113.6, "CCSD(T)": 110.0, "ωB97M-V in C-PCM": 104.8}, "energy_without_thermal_terms_by_ωB97M-V_kJ_per_mol": 68.3, "centre": "B2", "centre's_charge": 1.12, "centre's_neighbours": [{"atoms": "B2–O5", "group": "O(Si), which leaves", "length_ang": 3.098, "bond_order": 0.04, "charge": -1.06, "hydrogen_bonds_accepted": 2}, {"atoms": "B2–O1", "group": "OH", "length_ang": 1.328, "bond_order": 1.12, "charge": -0.77, "hydrogen_bonds_accepted": 0, "angle_from_the_leaving_atom": 90}, {"atoms": "B2–F3", "group": "F", "length_ang": 1.346, "bond_order": 0.84, "charge": -0.45, "hydrogen_bonds_accepted": 0, "angle_from_the_leaving_atom": 99}, {"atoms": "B2–F4", "group": "F", "length_ang": 1.344, "bond_order": 0.84, "charge": -0.45, "hydrogen_bonds_accepted": 0, "angle_from_the_leaving_atom": 84}]}, {"point": "intermediate 1", "what": "an intermediate with the bond broken and nothing in its place", "molecules": "BHOF₂ + SiH₃O⁻ + 4 H₂O", "free_energy_at_25_C_kJ_per_mol": {"ωB97M-V": 90.1, "PBE0-D3(BJ)": 79.8, "r²SCAN-D4": 73.5, "LC-ωPBE-D3(BJ)": 95.1, "CCSD(T)": 89.6, "ωB97M-V in C-PCM": 87.4}, "energy_without_thermal_terms_by_ωB97M-V_kJ_per_mol": 51.7, "centre": "B2", "centre's_charge": 1.11, "centre's_neighbours": [{"atoms": "B2–O5", "group": "O(Si), which leaves", "length_ang": 3.288, "bond_order": 0, "charge": -1.01, "hydrogen_bonds_accepted": 3}, {"atoms": "B2–O1", "group": "OH", "length_ang": 1.322, "bond_order": 1.14, "charge": -0.78, "hydrogen_bonds_accepted": 1, "angle_from_the_leaving_atom": 42}, {"atoms": "B2–F3", "group": "F", "length_ang": 1.348, "bond_order": 0.84, "charge": -0.45, "hydrogen_bonds_accepted": 0, "angle_from_the_leaving_atom": 83}, {"atoms": "B2–F4", "group": "F", "length_ang": 1.349, "bond_order": 0.84, "charge": -0.45, "hydrogen_bonds_accepted": 0, "angle_from_the_leaving_atom": 162}]}, {"point": "held point 2", "what": "No lower saddle was found for this part, in which B2–O9 forms. In its place this is the structure relaxed with B2–O9 held apart, from which DFT falls to the bonded side when it's let go.", "force_left_on_that_bond_eV_per_ang": 0.02, "free_energy_at_25_C_kJ_per_mol": {"ωB97M-V": 90.1, "PBE0-D3(BJ)": 80.2, "r²SCAN-D4": 74.3, "LC-ωPBE-D3(BJ)": 94.4, "CCSD(T)": 89.5, "ωB97M-V in C-PCM": 86.8}, "energy_without_thermal_terms_by_ωB97M-V_kJ_per_mol": 53.9, "note": "By ωB97M-V, with the thermal terms, it lies under a neighbouring minimum, and so is no barrier from that side.", "centre": "B2", "centre's_charge": 1.11, "centre's_neighbours": [{"atoms": "B2–O5", "group": "O(Si), which leaves", "length_ang": 3.303, "bond_order": 0, "charge": -1.01, "hydrogen_bonds_accepted": 3}, {"atoms": "B2–O1", "group": "OH", "length_ang": 1.321, "bond_order": 1.14, "charge": -0.79, "hydrogen_bonds_accepted": 0, "angle_from_the_leaving_atom": 42}, {"atoms": "B2–F3", "group": "F", "length_ang": 1.35, "bond_order": 0.83, "charge": -0.46, "hydrogen_bonds_accepted": 0, "angle_from_the_leaving_atom": 83}, {"atoms": "B2–F4", "group": "F", "length_ang": 1.35, "bond_order": 0.83, "charge": -0.46, "hydrogen_bonds_accepted": 0, "angle_from_the_leaving_atom": 162}, {"atoms": "B2–O9", "group": "OH₂", "length_ang": 3.099, "bond_order": 0.04, "charge": -0.86, "hydrogen_bonds_accepted": 0, "angle_from_the_leaving_atom": 79}]}, {"point": "the products' complex", "molecules": "BH₂O₂F₂⁻ + SiH₄O + 3 H₂O", "free_energy_at_25_C_kJ_per_mol": {"ωB97M-V": 25.4, "PBE0-D3(BJ)": 21.8, "r²SCAN-D4": 19.7, "LC-ωPBE-D3(BJ)": 27.1, "CCSD(T)": 26.5, "ωB97M-V in C-PCM": 22.2}, "energy_without_thermal_terms_by_ωB97M-V_kJ_per_mol": -23.0, "centre": "B2", "centre's_charge": 1.0, "centre's_neighbours": [{"atoms": "B2–O5", "group": "OH(Si), which leaves", "length_ang": 3.397, "bond_order": 0, "charge": -0.92, "hydrogen_bonds_accepted": 1}, {"atoms": "B2–O1", "group": "OH", "length_ang": 1.46, "bond_order": 0.78, "charge": -0.79, "hydrogen_bonds_accepted": 1}, {"atoms": "B2–F3", "group": "F", "length_ang": 1.44, "bond_order": 0.69, "charge": -0.54, "hydrogen_bonds_accepted": 0}, {"atoms": "B2–F4", "group": "F", "length_ang": 1.435, "bond_order": 0.69, "charge": -0.53, "hydrogen_bonds_accepted": 0}, {"atoms": "B2–O10", "group": "OH", "length_ang": 1.447, "bond_order": 0.79, "charge": -0.79, "hydrogen_bonds_accepted": 1}]}], "barrier": {"at_25_C_kJ_per_mol": {"ωB97M-V": 108.3, "PBE0-D3(BJ)": 97.8, "r²SCAN-D4": 90.6, "LC-ωPBE-D3(BJ)": 113.6, "CCSD(T)": 110.0, "ωB97M-V in C-PCM": 104.8}, "range_over_the_methods_kJ_per_mol": 23.0, "that_range_as_percent_of_ωB97M-V's_barrier": 21, "by_ωB97M-V_it_runs": "from the separate reactants to held point 1", "its_parts_by_ωB97M-V_kJ_per_mol": {"energy_in_a_vacuum": -10.4, "the_continuum": 78.7, "zero_point_energy": -0.2, "thermal_enthalpy": 1.2, "minus_T_times_entropy": 38.9}, "the_same_rise_by_the_structures'_B3LYP-D4_kJ_per_mol": 97.9}, "rates": [{"celsius": 25, "barrier_by_ωB97M-V_kJ_per_mol": 108.3, "log10_of_the_rate_per_second_in_pure_water": {"ωB97M-V": -6.2, "PBE0-D3(BJ)": -4.3, "r²SCAN-D4": -3.1, "LC-ωPBE-D3(BJ)": -7.1, "CCSD(T)": -6.5, "ωB97M-V in C-PCM": -5.6}}, {"celsius": 80, "barrier_by_ωB97M-V_kJ_per_mol": 116.6, "log10_of_the_rate_per_second_in_pure_water": {"ωB97M-V": -4.4, "PBE0-D3(BJ)": -2.8, "r²SCAN-D4": -1.8, "LC-ωPBE-D3(BJ)": -5.2, "CCSD(T)": -4.6, "ωB97M-V in C-PCM": -3.9}}, {"celsius": 160, "barrier_by_ωB97M-V_kJ_per_mol": 129.0, "log10_of_the_rate_per_second_in_pure_water": {"ωB97M-V": -2.6, "PBE0-D3(BJ)": -1.3, "r²SCAN-D4": -0.5, "LC-ωPBE-D3(BJ)": -3.2, "CCSD(T)": -2.8, "ωB97M-V in C-PCM": -2.2}}], "another_path": {"mechanism": "dissociative: the bond breaks before the new group binds", "points": ["the reactants' complex", {"point": "saddle 1", "what": "Between the two ends of its descents, B2–O5 breaks.", "unstable_mode_per_cm": "221i", "that_mode_mostly_changes": ["B2–O5"], "free_energy_at_25_C_kJ_per_mol": {"ωB97M-V": 110.0, "PBE0-D3(BJ)": 103.3, "r²SCAN-D4": 95.5, "LC-ωPBE-D3(BJ)": 114.4, "CCSD(T)": 117.7, "ωB97M-V in C-PCM": 109.8}, "energy_without_thermal_terms_by_ωB97M-V_kJ_per_mol": 63.4, "centre": "B2", "centre's_charge": 0.97, "centre's_neighbours": [{"atoms": "B2–O5", "group": "OH(Si), which leaves", "length_ang": 1.894, "bond_order": 0.32, "charge": -0.82, "hydrogen_bonds_accepted": 0}, {"atoms": "B2–O1", "group": "O", "length_ang": 1.33, "bond_order": 1.19, "charge": -0.92, "hydrogen_bonds_accepted": 2, "angle_from_the_leaving_atom": 107}, {"atoms": "B2–F3", "group": "F", "length_ang": 1.402, "bond_order": 0.74, "charge": -0.51, "hydrogen_bonds_accepted": 0, "angle_from_the_leaving_atom": 98}, {"atoms": "B2–F4", "group": "F", "length_ang": 1.41, "bond_order": 0.72, "charge": -0.5, "hydrogen_bonds_accepted": 0, "angle_from_the_leaving_atom": 96}]}, {"point": "intermediate 2", "what": "an intermediate with the bond broken and nothing in its place", "molecules": "BOF₂⁻ + SiH₄O + 4 H₂O", "free_energy_at_25_C_kJ_per_mol": {"ωB97M-V": 85.1, "PBE0-D3(BJ)": 75.5, "r²SCAN-D4": 74.1, "LC-ωPBE-D3(BJ)": 89.2, "CCSD(T)": 84.1, "ωB97M-V in C-PCM": 81.9}, "energy_without_thermal_terms_by_ωB97M-V_kJ_per_mol": 47.0, "centre": "B2", "centre's_charge": 1.06, "centre's_neighbours": [{"atoms": "B2–O5", "group": "OH(Si), which leaves", "length_ang": 3.369, "bond_order": 0, "charge": -0.9, "hydrogen_bonds_accepted": 2}, {"atoms": "B2–O1", "group": "O", "length_ang": 1.299, "bond_order": 1.3, "charge": -0.87, "hydrogen_bonds_accepted": 2, "angle_from_the_leaving_atom": 40}, {"atoms": "B2–F3", "group": "F", "length_ang": 1.37, "bond_order": 0.8, "charge": -0.47, "hydrogen_bonds_accepted": 0, "angle_from_the_leaving_atom": 84}, {"atoms": "B2–F4", "group": "F", "length_ang": 1.368, "bond_order": 0.8, "charge": -0.47, "hydrogen_bonds_accepted": 0, "angle_from_the_leaving_atom": 164}]}, {"point": "saddle 2", "what": "Between the two ends of its descents, H21 moves from O5 to O1.", "unstable_mode_per_cm": "526i", "that_mode_mostly_changes": ["O5–H21", "O1–H21"], "free_energy_at_25_C_kJ_per_mol": {"ωB97M-V": 81.8, "PBE0-D3(BJ)": 70.6, "r²SCAN-D4": 64.3, "LC-ωPBE-D3(BJ)": 85.5, "CCSD(T)": 82.7, "ωB97M-V in C-PCM": 80.1}, "energy_without_thermal_terms_by_ωB97M-V_kJ_per_mol": 52.9, "note": "By ωB97M-V, with the thermal terms, it lies under a neighbouring minimum, and so is no barrier from that side.", "centre": "B2", "centre's_charge": 1.1, "centre's_neighbours": [{"atoms": "B2–O5", "group": "O(Si), which leaves", "length_ang": 3.235, "bond_order": 0, "charge": -0.97, "hydrogen_bonds_accepted": 3}, {"atoms": "B2–O1", "group": "OH", "length_ang": 1.314, "bond_order": 1.19, "charge": -0.81, "hydrogen_bonds_accepted": 1, "angle_from_the_leaving_atom": 41}, {"atoms": "B2–F3", "group": "F", "length_ang": 1.356, "bond_order": 0.82, "charge": -0.46, "hydrogen_bonds_accepted": 0, "angle_from_the_leaving_atom": 84}, {"atoms": "B2–F4", "group": "F", "length_ang": 1.356, "bond_order": 0.83, "charge": -0.46, "hydrogen_bonds_accepted": 0, "angle_from_the_leaving_atom": 162}], "other_changing_bonds": [{"atoms": "O1–H21", "length_ang": 1.173, "bond_order": 0.44}, {"atoms": "O5–H21", "length_ang": 1.239, "bond_order": 0.39}]}, "intermediate 1", "held point 2", "the products' complex"], "barrier_at_25_C_kJ_per_mol": {"ωB97M-V": 110.0, "PBE0-D3(BJ)": 103.3, "r²SCAN-D4": 95.5, "LC-ωPBE-D3(BJ)": 114.4, "CCSD(T)": 117.7, "ωB97M-V in C-PCM": 109.8}}, "net_reaction": {"about": "That bond's reaction with the neutral reagent, between separate molecules in the continuum with no explicit water, each at 1 mol/L but for water, which is pure. Against eight measured equilibria, ωB97M-V's net reactions are 28 kJ/mol (109%) too favourable for the four in which HF replaces a borate's OH, and 6 (47%) off on average for the rest.", "smiles": "O + O[B-](F)(F)O[SiH3] >> O[B-](O)(F)F + O[SiH3]", "free_energy_at_25_C_kJ_per_mol": {"ωB97M-V": 5.6, "PBE0-D3(BJ)": 4.5, "r²SCAN-D4": 6.3, "LC-ωPBE-D3(BJ)": 4.6, "CCSD(T)": 6.3, "ωB97M-V in C-PCM": 9.2}, "energy_without_thermal_terms_by_ωB97M-V_kJ_per_mol": 18.6}, "starts_in_the_search": 9767, "doubts": ["Some of these results are doubtful; see the notes after them."], "series": ["B⁻–OSiH₃, with OH or F on the centre, in which what changes is the number of F groups on the centre", "[B(OH)F₂–OSiH₃]⁻ with each etchant"], "structures_ang": {"the separate cluster": ["O 1.207 1.140 -0.076", "B 0.463 0.500 0.987", "F 0.116 1.437 2.025", "F 1.267 -0.514 1.631", "O -0.758 -0.089 0.471", "Si -1.013 -0.805 -0.977", "H 2.064 1.460 0.237", "H 0.062 -1.778 -1.314", "H -1.102 0.183 -2.085", "H -2.305 -1.533 -0.898"], "the reactants' complex": ["O 0.330 -1.037 1.527", "B 1.545 -0.565 0.911", "F 2.319 0.236 1.833", "F 2.338 -1.701 0.568", "O 1.306 0.238 -0.297", "Si 1.582 1.841 -0.515", "O -2.376 0.879 -1.036", "O -0.572 -0.993 -1.890", "O -1.609 0.955 1.600", "O -0.984 -2.920 0.091", "H -0.341 -0.321 1.591", "H 3.032 2.163 -0.509", "H 1.020 2.197 -1.841", "H 0.914 2.667 0.524", "H -2.175 1.697 -1.516", "H -1.754 0.202 -1.413", "H -0.787 -1.771 -1.327", "H 0.166 -0.565 -1.395", "H -1.166 1.802 1.760", "H -1.890 0.993 0.651", "H -0.471 -2.289 0.665", "H -0.425 -3.708 0.020"], "held point 1": ["O -0.532 -1.422 -1.650", "B -1.610 -1.561 -0.888", "F -1.827 -2.706 -0.215", "F -2.577 -0.635 -0.770", "O -0.234 0.072 1.358", "Si -1.009 -0.525 2.632", "O 2.669 0.739 -1.679", "O 0.023 1.007 -2.384", "O -0.973 2.090 -0.088", "O 2.089 -0.710 0.541", "H -0.362 -0.483 -2.001", "H -2.495 -0.570 2.445", "H -0.788 0.262 3.890", "H -0.594 -1.927 2.956", "H 2.492 0.221 -0.847", "H 3.105 1.552 -1.383", "H -0.352 1.490 -1.601", "H 0.996 0.994 -2.210", "H -0.698 1.322 0.522", "H -0.481 2.860 0.232", "H 1.993 -1.635 0.267", "H 1.166 -0.434 0.873"], "intermediate 1": ["O 1.500 -0.145 -1.015", "B 2.449 -0.662 -0.253", "F 2.652 -0.329 1.038", "F 3.321 -1.568 -0.741", "O -0.217 1.229 0.102", "Si -0.117 2.833 0.308", "O -2.311 -0.050 -0.930", "O -0.548 -2.018 -1.787", "O 0.240 -2.806 0.853", "O -0.436 -0.433 2.178", "H -0.383 0.228 1.430", "H 1.216 3.365 -0.108", "H -0.318 3.225 1.735", "H -1.145 3.567 -0.488", "H -1.564 0.501 -0.556", "H -2.677 0.478 -1.655", "H -1.264 -1.384 -1.544", "H 0.250 -1.456 -1.767", "H -0.003 -1.990 1.347", "H -0.061 -2.626 -0.062", "H 0.783 0.486 -0.524", "H -1.369 -0.444 2.437"], "held point 2": ["O 0.085 1.745 -0.556", "B 0.400 2.480 0.496", "F 1.343 2.150 1.402", "F -0.190 3.675 0.711", "O 1.027 -0.558 -0.638", "Si 2.425 -0.942 -1.358", "O -1.324 -1.639 -1.167", "O -3.026 0.184 -0.048", "O -1.525 0.809 2.259", "O 0.595 -0.998 1.947", "H 0.289 -1.913 2.033", "H 3.127 0.264 -1.893", "H 2.228 -1.873 -2.510", "H 3.373 -1.615 -0.421", "H -1.416 -1.714 -2.129", "H -0.407 -1.260 -1.018", "H -3.040 0.960 -0.628", "H -2.428 -0.462 -0.503", "H -2.069 0.628 1.461", "H -0.781 0.170 2.187", "H 0.522 0.787 -0.600", "H 0.792 -0.879 0.973"], "the products' complex": ["O 1.241 -0.367 -1.156", "B 0.217 -1.394 -1.327", "F 0.001 -1.642 -2.729", "F 0.653 -2.631 -0.747", "O -0.612 -0.635 1.878", "Si 0.496 -1.606 2.623", "O 0.496 2.194 -0.948", "O -2.026 1.406 -1.648", "O -0.188 2.155 1.785", "O -1.016 -1.013 -0.673", "H 2.046 -0.574 -1.652", "H 1.864 -1.400 2.083", "H 0.143 -3.042 2.485", "H 0.483 -1.234 4.058", "H 0.860 1.275 -1.073", "H 1.100 2.794 -1.410", "H -1.154 1.846 -1.504", "H -2.147 1.394 -2.609", "H 0.088 2.259 0.850", "H -0.349 1.191 1.875", "H -0.789 -0.784 0.893", "H -1.405 -0.194 -1.055"], "saddle 1": ["O 0.434 -1.306 1.332", "B -0.180 -2.002 0.381", "F -1.407 -2.632 0.639", "F 0.565 -2.786 -0.525", "O -0.799 -0.761 -0.909", "Si -0.165 -0.649 -2.448", "O 2.231 0.374 0.491", "O -1.056 0.299 2.718", "O -1.564 1.405 0.275", "O 0.847 2.572 -0.268", "H 2.641 -0.019 -0.294", "H 1.311 -0.533 -2.413", "H -0.740 0.561 -3.083", "H -0.556 -1.858 -3.205", "H 1.543 -0.311 0.800", "H 1.398 1.791 0.014", "H -0.491 -0.385 2.217", "H -1.785 -0.203 3.110", "H -1.484 1.097 1.213", "H -1.134 0.094 -0.457", "H -0.749 1.946 0.121", "H 1.141 3.306 0.292"], "intermediate 2": ["O 0.947 -0.080 -1.400", "B 1.543 0.556 -2.364", "F 1.605 1.920 -2.462", "F 2.185 -0.053 -3.407", "O -0.253 1.193 0.414", "Si -0.237 2.844 0.438", "O -2.507 -0.540 0.310", "O 0.775 -2.721 -1.132", "O -0.802 -2.635 1.158", "O 0.416 -0.488 2.505", "H -0.093 -0.240 3.291", "H -1.000 3.268 1.636", "H -0.880 3.409 -0.776", "H 1.149 3.372 0.527", "H -2.015 -1.347 0.580", "H -1.816 0.154 0.335", "H 0.280 -3.060 -1.892", "H 0.855 -1.737 -1.291", "H -0.333 -1.965 1.704", "H -0.244 -2.725 0.349", "H 0.255 0.696 -0.346", "H 0.170 0.179 1.822"], "saddle 2": ["O 1.503 -0.199 -0.985", "B 2.425 -0.613 -0.145", "F 2.606 -0.104 1.098", "F 3.303 -1.598 -0.456", "O -0.223 1.245 -0.122", "Si -0.101 2.864 0.011", "O -2.318 -0.078 -1.191", "O -0.442 -2.082 -1.768", "O -0.077 -2.798 0.972", "O -0.714 -0.284 2.055", "H -0.082 -0.020 2.740", "H 1.217 3.350 -0.489", "H -0.235 3.301 1.430", "H -1.166 3.555 -0.769", "H -2.893 -0.333 -0.455", "H -1.596 0.465 -0.775", "H -1.199 -1.467 -1.626", "H 0.334 -1.494 -1.656", "H -0.284 -1.930 1.387", "H -0.223 -2.641 0.015", "H 0.694 0.538 -0.563", "H -0.530 0.323 1.291"]}, "notes_on_the_results": {"doubts": ["The highest point of the climb is held point 1, and no saddle, so the barrier is only a rough one."]}, "run_times": ["search by a learned potential (OrbMol-v2) plus a model of solvation, 2 runs (12 to 22 atoms): 287 to 1,526 s each on 16 vCPUs (AMD EPYC).", "convergence of saddles, with the descents to their ends, by B3LYP-D4 in C-PCM water, in PySCF, 5 runs (22 atoms): 326 to 551 s each on 8 vCPUs (AMD EPYC, Intel Xeon).", "relaxation of the lowest candidates by B3LYP-D4 in C-PCM water, in PySCF, 4 runs (22 atoms): 239 to 366 s each on 8 vCPUs (AMD EPYC).", "vibrations by B3LYP-D4 in C-PCM water, in PySCF, 8 runs (22 atoms): 302 to 459 s each on 16 vCPUs (AMD EPYC, Intel Xeon).", "def2-TZVPD single points in PySCF, in four functionals in SMD water, and in ωB97M-V also in C-PCM and a vacuum, 15 runs (3 to 22 atoms): 18 to 592 s each on 4 vCPUs (AMD EPYC, Intel Xeon).", "search by a learned potential (OrbMol-v2) plus a model of solvation, 4 runs (3 to 10 atoms): 10 to 236 s each on 4 vCPUs (AMD EPYC, Intel Xeon).", "relaxation of the lowest candidates by B3LYP-D4 in C-PCM water, in PySCF, 5 runs (3 to 12 atoms): 17 to 206 s each on 4 vCPUs (AMD EPYC, Intel Xeon).", "vibrations by B3LYP-D4 in C-PCM water, in PySCF, 5 runs (3 to 12 atoms): 7 to 235 s each on 4 vCPUs (AMD EPYC, Intel Xeon)."]}